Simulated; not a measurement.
{"formula": "CsMoO(P2O7)", "space_group": "P2_1/c", "property": "band gap and magnetic moments under pressure", "method": {"name": "r²SCAN+U (U = 2.7 eV on Mo), from cells of slightly less and more volume with the shape and atoms relaxed, at 0 K", "program": "dft", "known_error": "In our tests of r²SCAN on nine mostly stiff crystals without moments, the gap's dE/d ln V was on average 1.0 eV from the measured one and its dE/dP 7 meV per GPa, though a soft crystal's error per GPa can be many times that, and those tests say nothing of a magnet's slopes."}, "notes": ["The remaining notes are on the crystal's structure and ground state.", "The gap in r²SCAN+U may be too narrow, but a U on Mo or W can also open a gap in a crystal that is really a metal.", "r²SCAN+U can choose the wrong magnetic order, or give one to a crystal that really has none.", "A U can give moments to a compound with one d electron that really has none, as it does the metal SrVO₃, and VO₂, whose ions really pair."], "caution": "Some of these results are doubtful; see the notes after them.", "values": {"gap_slope_with_pressure_meV_per_GPa": 17.1, "gap_slope_with_log_volume_eV": -0.64, "least_direct_gap_slope_with_log_volume_eV": -0.57, "log_moment_slope_with_log_volume": 0.04, "hydrostatic_bulk_modulus_GPa": 37.1}, "structure": {"cell": {"a": 5.16, "b": 11.869, "c": 12.99, "beta": 111.51}, "sites": [["Cs", "4e", 0.2193, 0.1557, 0.4497], ["Mo", "4e", 0.4507, 0.5492, 0.6895], ["P", "4e", 0.0418, 0.6719, 0.8069], ["P", "4e", 0.1388, 0.6006, 0.4165], ["O", "4e", 0.1296, 0.6975, 0.33], ["O", "4e", 0.1483, 0.6046, 0.91], ["O", "4e", 0.161, 0.0684, 0.1014], ["O", "4e", 0.1617, 0.6435, 0.7184], ["O", "4e", 0.279, 0.1783, 0.7486], ["O", "4e", 0.2876, 0.5065, 0.3817], ["O", "4e", 0.2894, 0.6444, 0.5322], ["O", "4e", 0.4453, 0.5278, 0.1944]], "relaxed_in": "r²SCAN+U (U = 2.7 eV on Mo)", "starting_structure": "a measured one from the Crystallography Open Database"}, "ground_state": {"method": "r²SCAN+U", "program": "dft", "energy_above_hull_meV_per_atom": 0, "band_gap_eV": 2.68, "magnetic_order": "antiferromagnetic"}, "notes_on_the_results": {"notes": ["With 2% less and more volume (steps of 0.02 in ln V), and the shape and atoms relaxed, in the same magnetic order, the pressure changes by +0.76 and −0.73 GPa, which is a bulk modulus of 37.1 GPa. Each 1% of volume changes a by 0.26%, b by 0.57% and c by 0.19%, and the angles too.", "The r²SCAN+U gap changes by +11 meV when squeezed and by −15 meV when stretched, so dE/d ln V is −0.64 eV and dE/dP is 17.1 meV per GPa.", "The least direct gap changes by +10 meV when squeezed and by −12 meV when stretched, so its dE/d ln V is −0.57 eV and its dE/dP is 15.4 meV per GPa.", "The integral of the spin density's size, which is 0.11 μB per atom, changes by −0.08% when squeezed and by +0.08% when stretched, so d ln m/d ln V is 0.04.", "A slope of under 1 eV in the volume is within the method's error, so even its sign is unsure."]}, "run_times": {"this_property": ["r²SCAN+U relaxation in a fixed cell, 7 runs (96 atoms, 30 k-points, spin-polarised): from 2.2 min (4 steps) to 6.1 min (8 steps) on 16 vCPUs (AMD EPYC), summing to 29 min.", "r²SCAN+U single point with band energies, 3 runs (96 atoms, 30 k-points, bands at 18 k-points, spin-polarised): 2.0 to 2.4 min each on 16 vCPUs, summing to 6.7 min.", "Together these used 9.5 vCPU-hours."]}}